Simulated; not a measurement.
{"formula": "MgBeO2", "space_group": "Pna2_1", "property": "spin–orbit splittings at the band edges", "method": {"name": "r²SCAN with spin–orbit coupling", "program": "dft", "known_error": "In our tests on 11 semiconductors with no atom heavier than tellurium, r²SCAN's split-off energies were typically 5% under the measured ones (in Carrier and Wei, arXiv:cond-mat/0403409), while its gaps are usually too narrow, and its spin splittings have had only one test against measurement (Sakano et al., arXiv:1205.3005)."}, "notes": ["The bands, and so the gap, were made self-consistent with spin–orbit coupling, with no atom moved.", "The remaining notes are on the crystal's structure and ground state.", "The gap in r²SCAN is typically 20 to 30% too narrow, by our tests."], "structure": {"cell": {"a": 5.135, "b": 6.017, "c": 4.679}, "sites": [["Mg", "4a", 0.099, 0.1213, 0], ["Be", "4a", 0.0703, 0.6247, 0.0152], ["O", "4a", 0.0468, 0.5982, 0.3634], ["O", "4a", 0.1083, 0.1504, 0.4261]], "relaxed_in": "r²SCAN", "starting_structure": "a calculated one from the Alexandria database"}, "values": {"r²SCAN_gap_without_the_coupling_eV": 5.57, "r²SCAN_gap_with_the_coupling_eV": 5.57, "valence_top_at": "Γ", "conduction_bottom_at": "Γ", "valence_spin_splitting_meV": 0, "valence_spin_splitting_coefficient_α_eV_Å": "under 0.05", "conduction_spin_splitting_meV": 0, "conduction_spin_splitting_coefficient_α_eV_Å": "under 0.05"}, "ground_state": {"method": "r²SCAN", "program": "dft", "energy_above_hull_meV_per_atom": 103, "magnetic_order": "none"}, "notes_on_the_results": {"notes": ["Without the coupling, neither edge is a threefold level that lies clear of the other bands, so no split-off energy is given.", "Spins at the valence edge: the band's two branches lie within 1 meV of each other. Near Γ they have no splitting that is linear in k, or one with a coefficient under 0.05 eV Å.", "Spins at the conduction edge: the band's two branches lie within 1 meV of each other. Near Γ they have no splitting that is linear in k, or one with a coefficient under 0.05 eV Å."]}, "run_times": {"this_property": ["r²SCAN+SOC single point with band energies (16 atoms, 72 k-points, with a search for the band edges over many further k-points): 21 s on 16 vCPUs (AMD EPYC)."]}}